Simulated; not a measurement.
{"formula": "CaLaAu", "space_group": "I4mm", "property": "a calculation that gave no result", "of": {"calculation": "magnetocrystalline anisotropy", "settings": {"functional": "r2SCAN", "self-consistent": false}}, "method": {"name": "magnetocrystalline anisotropy, for the crystal as relaxed in r²SCAN", "program": "dft"}, "caution": "The crystal's structure or ground state is in some doubt; see the notes after the results.", "structure": {"cell": {"a": 3.712, "c": 13.527}, "sites": [["Ca", "2a", 0, 0, 0], ["La", "2a", 0, 0, 0.2622], ["Au", "2a", 0, 0, 0.6317]], "relaxed_in": "r²SCAN", "starting_structure": "a calculated one from the Alexandria database"}, "ground_state": {"method": "r²SCAN", "program": "dft", "energy_above_hull_meV_per_atom": 90, "magnetic_order": "ferromagnetic", "kind_of_order_is_decided_in_this_method": false}, "notes_on_the_results": {"notes": ["The anisotropy is not settled, since the spins' response to spin–orbit coupling could not be solved.", "The remaining notes are on the crystal's structure and ground state.", "Another structure of this formula, one built by analogy with a form of LaMgAu, in space group P-62m, lies 18 meV per atom below the crystal.", "The magnetic order is undecided, since the lowest states are too close to rank with confidence. DFT often gives a metal weak moments that the real one lacks, so this one's may not be real."]}, "run_times": {"this_calculation": ["r²SCAN single point with force-theorem magnetic anisotropy, stopped by an error (3 atoms, 512 k-points, spin-polarised): 22 s on 16 vCPUs (Intel Xeon)."]}}